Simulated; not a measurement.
{"formula": "CoWTeO6", "space_group": "P2_12_12", "property": "one free layer's structure and bands, and the energy to peel it off the crystal", "method": {"name": "r²SCAN+U+rVV10 (U = 2.3 eV on Co and 3 eV on W), with HSE06 for the gap that is marked so", "program": "dft", "known_error": "Layers with moments or a Hubbard U are all but untested against measurement, and in our tests of r²SCAN+rVV10 on others its exfoliation energies lay within the wide scatter of measurements for three crystals and 35% under the one measurement for a fourth, the gaps of 11 monolayers were on average a fifth narrower than tunnelling spectra give on a substrate (which itself narrows them), and the ionisation energies of three dichalcogenides were within 0.15 eV of the usual values on a substrate, so that with the narrow gaps their affinities came out 0.4 to 0.6 eV too large, while wide-gap BN's ionisation energy was 1.5 eV too small. Those tests were all without HSE06."}, "notes": ["X lies along the layer's a, and Y along its b.", "The layer's gap and levels depend on the Hubbard U, and on the program: in our tests on three such layers, two programs' gaps differed by 0.03 to 0.5 eV.", "The layer's other figures leave out spin–orbit coupling.", "The free layer keeps the order of spins that it has within the crystal, and no other was tried.", "The shortest contact between the crystal's layers is O–O.", "The layer was relaxed with about 14 Å of vacuum between its images, keeping its symmetry, and wasn't tested for distortions or unstable vibrations. Its cell is converged to about 0.3% by its stress, with any steps made between relaxations in fixed cells.", "The space group and the ground state are the bulk crystal's, as are the sizes of the errors in the later notes, though their warnings about the method hold for the layer too.", "The remaining notes are on the crystal's structure and ground state.", "In our tests on oxides, the gap in r²SCAN with a U missed measured ones by 0.5 eV on average, and was about as often too wide as too narrow.", "r²SCAN+U+rVV10 can choose the wrong magnetic order, or give one to a crystal that really has none."], "caution": "Some of these results are doubtful; see the notes after them.", "values": {"exfoliation_energy_meV_per_Å2": 37.3, "exfoliation_energy_meV_per_atom": 55, "layer_band_gap_eV": 3.36, "layer_gap_is_direct": false, "layer_least_direct_gap_eV": 3.64, "layer_valence_top_at": "Γ", "layer_conduction_bottom_at": "X", "layer_band_gap_hse06_eV": 4.12, "layer_band_gap_with_spin_orbit_eV": 3.32, "layer_ionisation_energy_eV": 7.86, "layer_electron_affinity_eV": 4.5, "layer_magnetic_order": "antiferromagnetic", "layer_thickness_between_outermost_nuclei_Å": 7.48, "layer_strain_when_freed_percent": {"least": -0.6, "greatest": 0.3}, "layer_spacing_in_the_crystal_Å": 8.72, "shortest_contact_between_layers_Å": 2.85}, "structure": {"free_layer": {"layer_group_in_its_standard_setting": "p2_12_12", "cell": {"a": 5.04, "b": 5.23, "gamma": 90.0}, "columns": ["element", "x", "y", "height_Å", "moment_within_its_sphere_μB"], "atoms": [["Co", 0.5, 0.5, -0.202, -2.61], ["Co", 0.0, 0.0, 0.203, 2.61], ["W", 0.0, 0.5, -2.696, 0.0], ["W", 0.5, 0.0, 2.696, 0.0], ["Te", 0.5, 0.0, -2.202, 0.0], ["Te", 0.0, 0.5, 2.203, 0.0], ["O", 0.1623, 0.2894, -3.74, 0.0], ["O", 0.8377, 0.7106, -3.74, 0.0], ["O", 0.2575, 0.6877, -1.786, -0.01], ["O", 0.7425, 0.3123, -1.786, -0.01], ["O", 0.2799, 0.1817, -0.966, 0.0], ["O", 0.7201, 0.8183, -0.966, 0.0], ["O", 0.2201, 0.6818, 0.966, 0.0], ["O", 0.7799, 0.3182, 0.966, 0.0], ["O", 0.2425, 0.1877, 1.786, 0.01], ["O", 0.7575, 0.8123, 1.786, 0.01], ["O", 0.3376, 0.7894, 3.74, 0.0], ["O", 0.6624, 0.2106, 3.74, 0.0]], "relaxed_in": "r²SCAN+U+rVV10 (U = 2.3 eV on Co and 3 eV on W)"}, "bulk_crystal": {"cell": {"a": 5.071, "b": 5.213, "c": 8.72}, "sites": [["Co", "2a", 0, 0, 0.0214], ["W", "2b", 0, 0.5, 0.6922], ["Te", "2b", 0, 0.5, 0.2528], ["O", "4c", 0.1613, 0.2894, 0.571], ["O", "4c", 0.2192, 0.6838, 0.1114], ["O", "4c", 0.2464, 0.1883, 0.2025]], "relaxed_in": "r²SCAN+U+rVV10 (U = 2.3 eV on Co and 3 eV on W)", "starting_structure": "a calculated one from the Open Quantum Materials Database"}}, "ground_state": {"method": "r²SCAN+U+rVV10", "program": "dft", "energy_above_hull_meV_per_atom": 57, "magnetic_order": "antiferromagnetic"}, "notes_on_the_results": {"notes": ["Where the edges lie is less sure than the gap, since other valleys may come close.", "In HSE06, by the DFT code, at the same positions and without spin–orbit coupling, the layer's gap is 4.12 eV. The crystal's gap in HSE06 is 4.08 eV.", "In the DFT code's r²SCAN+U+rVV10, the layer's gap is 3.32 eV with spin–orbit coupling and 3.36 eV without. The run with the coupling was started with the spins along the layer's normal.", "Its electrons with a Hubbard U keep the orbitals that they fill in the crystal."]}, "run_times": {"this_property": ["r²SCAN+U+rVV10 single point, 9 runs (18 atoms, spin-polarised): from 16 s to 34 s (both of those: 100 k-points) on 16 vCPUs (AMD EPYC), summing to 3.6 min.", "r²SCAN+U+rVV10 relaxation in a fixed cell, 5 runs (18 atoms, 25 k-points, spin-polarised, cell with vacuum, 6 steps): 31 to 45 s each on 16 vCPUs (AMD EPYC), summing to 3.0 min.", "r²SCAN+U+rVV10 single point with band energies, 5 runs (18 atoms, spin-polarised, cell with vacuum): from 21 s (15 k-points, bands at 14 k-points) to 51 s (25 k-points, bands at 57 k-points) on 16 vCPUs (AMD EPYC), summing to 3.2 min.", "HSE06 single point with band energies, 2 runs (18 atoms, spin-polarised): 54 s (24 k-points, bands at 4 k-points) and 2.5 min (12 k-points, bands at 7 k-points, cell with vacuum) on 16 vCPUs (AMD EPYC).", "r²SCAN+U+rVV10+SOC single point with band energies (18 atoms, 15 k-points, bands at 14 k-points, cell with vacuum): 40 s on 16 vCPUs (AMD EPYC).", "Together these used 3.7 vCPU-hours."]}}